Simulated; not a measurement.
{"subject": "A step of wet etching: the Si–Si bond of Si(OSiH₃)(SiH₃)₂–SiH₃, attacked in water by H₂O₂, as an oxidant, with 3 further water molecules", "context": "The cluster is a free molecule that stands for one site of silicon under its native oxide, with no lattice to hold it. The etchant is met in peroxide baths. Clusters and etchants are crossed systematically, so this needn't be a workable etch, and one step's rate isn't a film's etch rate.", "cluster_smiles": "[SiH3]O[Si:1]([SiH3])([SiH3])[SiH3:2]", "etchant_smiles": "[OH:3][OH:4]", "numbered_atoms": "1 is the centre, 2 leaves it, and 3 or an atom like it attacks, and parts from 4. Protons on N, O, S and halogens are free to move, so the names are of the starting forms.", "total_charge": 0, "method": {"search": "A learned potential (OrbMol-v2), with a correction for the solvent that we fitted to DFT, searched at random for the complexes, intermediates and saddles, with protons passing directly or by way of the other molecules. It kept only paths on which the named etchant breaks the named bond, though a water may bind the centre too, and which leave the cluster's other bonds whole. So an attack by another of the molecules, on another bond or on a capping group may be faster. Most of that search ran on a quicker network that we taught to copy the potential, which then refined the lowest. All structures are closed shells, so no path by way of radicals, or of the solid's own electrons and holes, was searched.", "structures_and_vibrations": "B3LYP-D4 in PySCF, in a C-PCM continuum of water with SMD's radii (but at least 2 Å for metals), then converged the lowest candidates, followed each saddle downhill to both its ends by relaxations in short steps, and gave the vibrations, by differences of its forces. Its basis is def2-SVP on H to F, and def2-TZVP on heavier atoms without the main groups' f functions, with diffuse functions on N, chalcogens and halogens. Every structure, vibration and energy here is from DFT or beyond. ", "energies": "Final energies are single points by PySCF, in the def2-TZVPD basis with density fitting, in SMD's continuum of water at 25 °C, with SMD18's radii for Br and I and at least 2 Å for each metal. Elements past Kr have def2's scalar-relativistic core potentials, and there is no other relativity, no spin–orbit coupling and no counterpoise correction. The second continuum is C-PCM, with 1.2 times the van der Waals radii (1.32 Å for H, and at least 2.4 Å for metals) and no surface tensions. The values in a vacuum are on the same structures. There most ions with two or more negative charges don't bind their last electrons, which only the basis holds in. CCSD(T) is a composite estimate of its basis limit in a vacuum, with ωB97M-V's solvation energy added: Hartree–Fock in quadruple zeta, MP2's correlation extrapolated from triple and quadruple zeta (both by PySCF), and Psi4's DLPNO-CCSD(T) less its local MP2 in triple zeta, with its normal cut-offs, but for a tight one on pairs and looser ones on triples. The bases are jun-cc-pV(n+d)Z for H, B to F and Al to Cl, cc-pwCVnZ for the d block, and aug-cc-pwCVnZ less its highest diffuse shell for the heavier p block, with core potentials from Cu on. The d block's outer cores and the heavier p block's d shells are correlated, and other cores are frozen. On 14 small reactions of ours, the local approximation was 0.014 eV (0.6% of their mean size) from canonical CCSD(T) on average, and at most 0.04 eV (3%), and bound every complex a little too weakly.", "charges_and_bond_orders": "Charges, Wiberg's bond orders (both in intrinsic atomic orbitals) and frontier levels are ωB97M-V's in SMD. Atoms are numbered by their lines in that point's own structure, and angles are in degrees.", "free_energies": "A free energy adds to each method's energy the zero-point and thermal terms of a rigid rotor and harmonic oscillator, with Grimme's free-rotor entropy for soft modes, at 1 mol/L. Each state is the lowest arrangement that was found for it, with no symmetry number or entropy of conformers, so values are for one bond. Changes of conformer and of hydrogen bonds, the moves of protons away from an intermediate's centre or within the reactants' and products' complexes, and a metal's uptake of water are all taken to be fast.", "barriers_and_rates": "The barrier is the largest rise in free energy along the path, from the separate reactants, their complex, or any intermediate that is reached before that rise's top. B3LYP-D4, with estimated thermal terms, judges which minima off the path are so reached. But where such a minimum seemed deep enough to raise the barrier, and its way in lay within about 30 kJ/mol of that top, ωB97M-V at 25 °C settles it for all methods. Every method's barrier is along the path that is lowest by ωB97M-V, which needn't be its own lowest. Rates are Eyring's, with no tunnelling or recrossing. The continuum is that of pure water at 25 °C at every temperature, which is a rough stand-in for a hot or concentrated bath, and its own entropy is counted in the energy. Bringing molecules together costs a gas's entropy here, so a barrier from the separate reactants probably grows too fast with temperature, by roughly 15 kJ/mol in 100 K, and these rates give no reliable activation energy."}, "known_errors": "These calculations missed their check against measurements, in every method. On 31 measured rates of molecules in water, ωB97M-V's barriers are 13 kJ/mol (17%) off on average, which is over a hundredfold in rate. It orders 49 of 53 clearly different pairs of molecules' rates rightly, but its differences are about as far off as the measured ones are large. Against 19 etch rates of Si, Ge and their compounds, each taken as one site's barrier, it's 27 kJ/mol (30%) off, and orders only 16 of 21 clear pairs rightly, so it doesn't predict selectivities. Its 22 activation energies are 30 kJ/mol (51%) too low on average. No molecule tested an oxidation, fluoride's attack on Si, or any bond of Si or Ge but Si–O, and nothing tested HfO₂, ZrO₂, a low-k film or any III–V compound but AlN. For Si–Si and Si–H bonds, ωB97M-V's barriers are 4 kJ/mol (5%) off on average against five etch rates of silicon, in baths with no oxidant. In our oxidations by peroxides, ωB97M-V is on average 14 kJ/mol (about 12% of the barrier) above CCSD(T) at 100 highest saddles whose O–O is over 1.7 Å, by up to 49, but on average level with it at 292 shorter ones. So a barrier with a long O–O is probably too high, and its choice between two mechanisms with unlike O–O lengths is unreliable. The products' complex is the lowest oxidised form that was found, which may lie further steps beyond the last saddle. In our own tests, three new searches in place of the one, with an earlier and less thorough way of following them up, moved 102 barriers by 4 kJ/mol (6%) on average, 13 of them by over 10, and by at most 26. Converging and vibrating the structures again in a triple-zeta basis on every atom moved 21 smaller cases' barriers by 1.2 kJ/mol (1.4%) on average, and by at most 4. The forces leave out the grid's response. Adding it, on a finer grid, moved 34 structures' free energies by 0.3 kJ/mol on average (0.4% of a typical barrier), and by at most 3.", "separate_reactants": {"about": "The zero of every level is the cluster alone at 1 mol/L, and the etchant together with its waters at 1 mol/L, each in the continuum.", "cluster": {"centre": "Si3", "centre's_charge": 0.5, "centre's_neighbours": [{"atoms": "Si3–Si6", "group": "SiH₃, which leaves", "length_ang": 2.354, "bond_order": 0.96, "charge": 0.36}, {"atoms": "Si3–O2", "group": "O(Si)", "length_ang": 1.665, "bond_order": 0.71, "charge": -1.0, "hydrogen_bonds_accepted": 0, "angle_from_the_leaving_atom": 110}, {"atoms": "Si3–Si4", "group": "SiH₃", "length_ang": 2.354, "bond_order": 0.96, "charge": 0.36, "angle_from_the_leaving_atom": 109}, {"atoms": "Si3–Si5", "group": "SiH₃", "length_ang": 2.349, "bond_order": 0.97, "charge": 0.39, "angle_from_the_leaving_atom": 110}], "highest_filled_eV": -9.349, "lowest_empty_eV": 0.7}, "etchant_with_its_waters": {"molecules": "H₂O₂ + 3 H₂O", "highest_filled_eV": -10.452}}, "mechanism": "oxidation in several steps", "lowest_path_found": [{"point": "the reactants' complex", "molecules": "Si₅H₁₂O + H₂O₂ + 3 H₂O", "free_energy_at_25_C_kJ_per_mol": {"ωB97M-V": 30.3, "PBE0-D3(BJ)": 28.6, "r²SCAN-D4": 28.9, "LC-ωPBE-D3(BJ)": 29.9, "ωB97M-V in C-PCM": 38.1}, "energy_without_thermal_terms_by_ωB97M-V_kJ_per_mol": -29.2, "centre": "Si3", "centre's_charge": 0.46, "centre's_neighbours": [{"atoms": "Si3–Si6", "group": "SiH₃, which leaves", "length_ang": 2.353, "bond_order": 0.96, "charge": 0.37}, {"atoms": "Si3–O2", "group": "O(Si)", "length_ang": 1.685, "bond_order": 0.69, "charge": -0.98, "hydrogen_bonds_accepted": 1, "angle_from_the_leaving_atom": 110}, {"atoms": "Si3–Si4", "group": "SiH₃", "length_ang": 2.351, "bond_order": 0.97, "charge": 0.39, "angle_from_the_leaving_atom": 110}, {"atoms": "Si3–Si5", "group": "SiH₃", "length_ang": 2.356, "bond_order": 0.96, "charge": 0.37, "angle_from_the_leaving_atom": 109}]}, {"point": "saddle 1", "what": "Between the two ends of its descents, Si3–O7 forms, H24 moves from O10 to O9 and H28 moves from O7 to O10.", "unstable_mode_per_cm": "463i", "that_mode_mostly_changes": ["O10–H24", "O9–H24"], "free_energy_at_25_C_kJ_per_mol": {"ωB97M-V": 81.8, "PBE0-D3(BJ)": 81.0, "r²SCAN-D4": 68.6, "LC-ωPBE-D3(BJ)": 84.0, "ωB97M-V in C-PCM": 92.6}, "energy_without_thermal_terms_by_ωB97M-V_kJ_per_mol": 24.0, "note": "By ωB97M-V, with the thermal terms, it lies under a neighbouring minimum, and so is no barrier from that side.", "centre": "Si3", "centre's_charge": 0.54, "centre's_neighbours": [{"atoms": "Si3–Si6", "group": "SiH₃, which leaves", "length_ang": 2.355, "bond_order": 0.94, "charge": 0.36}, {"atoms": "Si3–O2", "group": "O(Si)", "length_ang": 1.788, "bond_order": 0.5, "charge": -1.05, "hydrogen_bonds_accepted": 0, "angle_from_the_leaving_atom": 89}, {"atoms": "Si3–Si4", "group": "SiH₃", "length_ang": 2.349, "bond_order": 0.95, "charge": 0.35, "angle_from_the_leaving_atom": 119}, {"atoms": "Si3–Si5", "group": "SiH₃", "length_ang": 2.357, "bond_order": 0.94, "charge": 0.36, "angle_from_the_leaving_atom": 120}, {"atoms": "Si3–O7", "group": "O(O)", "length_ang": 2.018, "bond_order": 0.34, "charge": -0.5, "hydrogen_bonds_accepted": 2, "angle_from_the_leaving_atom": 85}], "other_changing_bonds": [{"atoms": "O7–H28", "length_ang": 1.568, "bond_order": 0.17}, {"atoms": "O9–H24", "length_ang": 1.169, "bond_order": 0.46}, {"atoms": "O10–H24", "length_ang": 1.254, "bond_order": 0.38}, {"atoms": "O10–H28", "length_ang": 1.022, "bond_order": 0.67}]}, {"point": "intermediate 1", "what": "an adduct", "molecules": "Si₅H₁₃O₃⁻ + H₃O⁺ + 2 H₂O", "free_energy_at_25_C_kJ_per_mol": {"ωB97M-V": 84.0, "PBE0-D3(BJ)": 84.6, "r²SCAN-D4": 72.2, "LC-ωPBE-D3(BJ)": 87.8, "ωB97M-V in C-PCM": 94.7}, "energy_without_thermal_terms_by_ωB97M-V_kJ_per_mol": 22.5, "centre": "Si3", "centre's_charge": 0.55, "centre's_neighbours": [{"atoms": "Si3–Si6", "group": "SiH₃, which leaves", "length_ang": 2.359, "bond_order": 0.94, "charge": 0.36}, {"atoms": "Si3–O2", "group": "O(Si)", "length_ang": 1.79, "bond_order": 0.5, "charge": -1.05, "hydrogen_bonds_accepted": 0, "angle_from_the_leaving_atom": 96}, {"atoms": "Si3–Si4", "group": "SiH₃", "length_ang": 2.356, "bond_order": 0.93, "charge": 0.36, "angle_from_the_leaving_atom": 121}, {"atoms": "Si3–Si5", "group": "SiH₃", "length_ang": 2.35, "bond_order": 0.95, "charge": 0.35, "angle_from_the_leaving_atom": 120}, {"atoms": "Si3–O8", "group": "O(O)", "length_ang": 2.003, "bond_order": 0.35, "charge": -0.5, "hydrogen_bonds_accepted": 2, "angle_from_the_leaving_atom": 88}]}, {"point": "saddle 2", "what": "Between the two ends of its descents, Si6–O7 forms, Si3–Si6 breaks, O7–O8 breaks and H27 moves from O9 to O8.", "unstable_mode_per_cm": "416i", "that_mode_mostly_changes": ["O7–O8", "Si6–O7"], "free_energy_at_25_C_kJ_per_mol": {"ωB97M-V": 109.9, "PBE0-D3(BJ)": 93.7, "r²SCAN-D4": 60.5, "LC-ωPBE-D3(BJ)": 128.0, "ωB97M-V in C-PCM": 120.8}, "energy_without_thermal_terms_by_ωB97M-V_kJ_per_mol": 50.6, "centre": "Si3", "centre's_charge": 0.74, "centre's_neighbours": [{"atoms": "Si3–Si6", "group": "SiH₃, which leaves", "length_ang": 2.521, "bond_order": 0.64, "charge": 0.27}, {"atoms": "Si3–O2", "group": "O(Si)", "length_ang": 1.778, "bond_order": 0.49, "charge": -1.0, "hydrogen_bonds_accepted": 2, "angle_from_the_leaving_atom": 162}, {"atoms": "Si3–Si4", "group": "SiH₃", "length_ang": 2.36, "bond_order": 0.92, "charge": 0.31, "angle_from_the_leaving_atom": 89}, {"atoms": "Si3–Si5", "group": "SiH₃", "length_ang": 2.358, "bond_order": 0.91, "charge": 0.3, "angle_from_the_leaving_atom": 92}, {"atoms": "Si3–O7", "group": "O(O)", "length_ang": 1.733, "bond_order": 0.63, "charge": -0.56, "hydrogen_bonds_accepted": 1, "angle_from_the_leaving_atom": 70}], "other_changing_bonds": [{"atoms": "Si6–O7", "length_ang": 2.521, "bond_order": 0.15}, {"atoms": "O7–O8", "length_ang": 1.624, "bond_order": 0.81}]}, {"point": "the products' complex", "molecules": "Si₅H₁₂O₂ + 4 H₂O", "free_energy_at_25_C_kJ_per_mol": {"ωB97M-V": -489.6, "PBE0-D3(BJ)": -465.3, "r²SCAN-D4": -478.3, "LC-ωPBE-D3(BJ)": -479.3, "ωB97M-V in C-PCM": -486.5}, "energy_without_thermal_terms_by_ωB97M-V_kJ_per_mol": -552.0, "centre": "Si3", "centre's_charge": 1.03, "centre's_neighbours": [{"atoms": "Si3–Si6", "group": "SiH₃(O), which leaves", "length_ang": 3.114, "bond_order": 0, "charge": 1.01}, {"atoms": "Si3–O2", "group": "O(Si)", "length_ang": 1.66, "bond_order": 0.71, "charge": -0.99, "hydrogen_bonds_accepted": 1}, {"atoms": "Si3–Si4", "group": "SiH₃", "length_ang": 2.36, "bond_order": 0.92, "charge": 0.33}, {"atoms": "Si3–Si5", "group": "SiH₃", "length_ang": 2.349, "bond_order": 0.94, "charge": 0.36}, {"atoms": "Si3–O8", "group": "O(Si)", "length_ang": 1.654, "bond_order": 0.73, "charge": -1.0, "hydrogen_bonds_accepted": 0}]}], "barrier": {"at_25_C_kJ_per_mol": {"ωB97M-V": 109.9, "PBE0-D3(BJ)": 93.7, "r²SCAN-D4": 72.2, "LC-ωPBE-D3(BJ)": 128.0, "ωB97M-V in C-PCM": 120.8}, "range_over_the_methods_kJ_per_mol": 55.8, "that_range_as_percent_of_ωB97M-V's_barrier": 51, "by_ωB97M-V_it_runs": "from the separate reactants to saddle 2", "its_parts_by_ωB97M-V_kJ_per_mol": {"energy_in_a_vacuum": 56.3, "the_continuum": -5.6, "zero_point_energy": 0.7, "thermal_enthalpy": -4.1, "minus_T_times_entropy": 62.7}, "the_same_rise_by_the_structures'_B3LYP-D4_kJ_per_mol": 104.1}, "rates": [{"celsius": 25, "barrier_by_ωB97M-V_kJ_per_mol": 109.9, "log10_of_the_rate_per_second_with_1_mol_per_L_of_etchant": {"ωB97M-V": -6.5, "PBE0-D3(BJ)": -3.6, "r²SCAN-D4": 0.2, "LC-ωPBE-D3(BJ)": -9.6, "ωB97M-V in C-PCM": -8.4}, "log10_of_the_dilute_rate_constant_from_the_separate_reactants_by_ωB97M-V_L_per_mol_s": -6.5}, {"celsius": 80, "barrier_by_ωB97M-V_kJ_per_mol": 121.4, "log10_of_the_rate_per_second_with_1_mol_per_L_of_etchant": {"ωB97M-V": -5.1, "PBE0-D3(BJ)": -2.7, "r²SCAN-D4": 0.5, "LC-ωPBE-D3(BJ)": -7.8, "ωB97M-V in C-PCM": -6.7}}], "net_reaction": {"about": "That bond's reaction with the neutral reagent, between separate molecules in the continuum with no explicit water, each at 1 mol/L but for water, which is pure. The path's own products may differ from these, as by taking up water. Against eight measured equilibria, ωB97M-V's net reactions are 28 kJ/mol (109%) too favourable for the four in which HF replaces a borate's OH, and 6 (47%) off on average for the rest.", "smiles": "OO + [SiH3]O[Si]([SiH3])([SiH3])[SiH3] >> O + [SiH3]O[Si]([SiH3])([SiH3])O[SiH3]", "free_energy_at_25_C_kJ_per_mol": {"ωB97M-V": -517.2, "PBE0-D3(BJ)": -489.6, "r²SCAN-D4": -503.5, "LC-ωPBE-D3(BJ)": -505.7, "CCSD(T)": -525.7, "ωB97M-V in C-PCM": -519.4}, "energy_without_thermal_terms_by_ωB97M-V_kJ_per_mol": -532.4}, "starts_in_the_search": 7951, "series": ["Si–SiH₃, with SiH₃ or OSiH₃ on the centre, in which what changes is the number of OSiH₃ groups on the centre", "Si(OSiH₃)(SiH₃)₂–SiH₃ with each etchant"], "structures_ang": {"the separate cluster": ["Si -1.053 0.583 2.616", "O -0.591 -0.292 1.300", "Si 0.070 -0.234 -0.226", "Si 2.271 0.591 -0.116", "Si 0.070 -2.420 -1.088", "Si -1.213 1.175 -1.609", "H 0.110 1.326 3.163", "H -1.571 -0.360 3.632", "H -2.113 1.548 2.233", "H 2.855 0.616 -1.483", "H 2.290 1.974 0.434", "H 3.120 -0.270 0.751", "H -1.315 -2.955 -1.170", "H 0.876 -3.326 -0.227", "H 0.660 -2.408 -2.453", "H -2.615 0.690 -1.710", "H -0.616 1.198 -2.971", "H -1.234 2.564 -1.076"], "the reactants' complex": ["Si 0.598 1.923 1.433", "O -0.249 0.975 0.360", "Si -1.647 0.038 0.433", "Si -2.361 -0.445 -1.755", "Si -3.345 1.239 1.540", "Si -1.215 -1.951 1.615", "O 3.799 -1.277 0.397", "O 2.415 -1.429 0.781", "O 3.704 1.006 -1.030", "O 1.398 -2.062 -1.639", "O 1.151 0.655 -2.030", "H 1.727 2.522 0.692", "H -0.303 2.981 1.952", "H 1.090 1.096 2.558", "H -3.744 -0.984 -1.669", "H -2.372 0.789 -2.584", "H -1.495 -1.459 -2.409", "H -3.631 2.522 0.844", "H -2.960 1.539 2.945", "H -4.578 0.409 1.549", "H -0.621 -1.650 2.944", "H -2.503 -2.665 1.818", "H -0.290 -2.839 0.865", "H 3.800 -0.403 -0.084", "H 1.991 -1.742 -0.066", "H 2.809 0.959 -1.444", "H 3.674 1.796 -0.468", "H 1.234 -1.134 -1.926", "H 0.520 -2.471 -1.603", "H 0.799 1.172 -2.771", "H 0.604 0.888 -1.250"], "saddle 1": ["Si -2.365 -3.539 -0.224", "O -1.175 -2.507 0.180", "Si -0.609 -0.835 -0.102", "Si 0.068 -1.339 -2.295", "Si -2.681 0.215 0.301", "Si 0.942 -1.095 1.651", "O 0.188 1.008 -0.308", "O -0.526 1.815 -1.285", "O 2.829 3.117 1.111", "O 0.471 2.790 1.537", "O 2.802 1.426 -0.833", "H -2.955 -4.158 0.994", "H -1.850 -4.635 -1.090", "H -3.457 -2.848 -0.966", "H 1.219 -2.287 -2.261", "H 0.499 -0.174 -3.124", "H -1.023 -2.029 -3.043", "H -3.518 -0.636 1.198", "H -2.543 1.541 0.963", "H -3.491 0.424 -0.933", "H 1.849 0.052 1.930", "H 1.806 -2.277 1.372", "H 0.212 -1.389 2.918", "H 1.695 3.010 1.374", "H -0.073 1.593 -2.119", "H 2.948 2.475 0.322", "H 3.002 4.016 0.782", "H 0.276 2.041 0.870", "H 0.314 2.427 2.424", "H 1.845 1.183 -0.697", "H 3.303 0.616 -0.651"], "intermediate 1": ["Si 1.779 3.349 1.963", "O 1.367 2.302 0.790", "Si 0.414 0.812 0.516", "Si 1.292 0.693 -1.666", "Si -1.630 1.926 0.842", "Si 1.373 -0.433 2.274", "O -1.317 -1.428 1.124", "O -0.599 -0.839 0.006", "O 0.592 -2.974 -1.017", "O -2.257 -1.021 -2.058", "O -1.063 -3.055 -2.879", "H 1.044 4.636 1.816", "H 1.471 2.805 3.316", "H 3.235 3.646 1.905", "H 1.059 1.990 -2.363", "H 2.771 0.505 -1.600", "H 0.760 -0.377 -2.553", "H -1.893 2.856 -0.294", "H -2.827 1.037 0.948", "H -1.603 2.766 2.075", "H 0.605 -0.350 3.549", "H 1.529 -1.878 1.952", "H 2.736 0.091 2.588", "H -2.144 -0.911 1.148", "H -3.151 -1.205 -1.731", "H 0.509 -3.713 -0.395", "H 0.211 -2.172 -0.549", "H -1.687 -0.877 -1.244", "H -1.636 -2.204 -2.612", "H -0.625 -2.872 -3.730", "H -0.315 -3.103 -2.124"], "saddle 2": ["Si -1.078 -1.086 2.730", "O -0.290 -0.544 1.381", "Si -0.562 0.808 0.257", "Si -1.807 2.309 1.585", "Si -1.876 -0.395 -1.286", "Si -0.170 2.673 -1.392", "O 1.138 1.091 0.071", "O 2.190 0.296 1.018", "O 2.465 -2.390 -1.582", "O 2.491 0.047 -2.037", "O 0.534 -2.822 -0.021", "H -2.536 -1.196 2.483", "H -0.531 -2.426 3.051", "H -0.847 -0.168 3.871", "H -0.890 3.270 2.262", "H -2.642 1.685 2.653", "H -2.722 3.098 0.716", "H -1.015 -0.940 -2.376", "H -2.616 -1.551 -0.702", "H -2.880 0.496 -1.932", "H 0.413 3.907 -0.784", "H -1.487 3.098 -1.966", "H 0.681 2.353 -2.577", "H 1.966 0.482 -1.316", "H 1.541 -0.286 1.466", "H 1.687 -2.577 -0.910", "H 3.302 -2.621 -1.140", "H 2.032 0.260 -2.865", "H 2.482 -1.341 -1.793", "H 0.726 -3.513 0.633", "H 0.303 -2.018 0.501"], "the products' complex": ["Si 1.533 2.540 0.920", "O 1.091 1.344 -0.141", "Si -0.018 0.969 -1.318", "Si -1.169 2.920 -1.982", "Si 1.138 -0.102 -3.060", "Si -2.288 -0.164 0.488", "O 0.599 -1.400 3.174", "O -1.096 -0.102 -0.663", "O 0.222 -2.868 -0.397", "O -0.842 -3.472 2.077", "O 2.081 -1.249 0.845", "H 1.309 2.052 2.300", "H 2.966 2.844 0.714", "H 0.709 3.744 0.661", "H -2.083 2.581 -3.104", "H -1.972 3.476 -0.861", "H -0.203 3.951 -2.444", "H 1.907 0.918 -3.821", "H 0.181 -0.766 -3.982", "H 2.083 -1.114 -2.521", "H -3.345 0.819 0.152", "H -2.841 -1.535 0.483", "H -1.717 0.157 1.817", "H 0.033 -0.614 3.208", "H -0.391 -2.212 -0.768", "H 0.949 -2.313 -0.017", "H -0.538 -3.318 1.147", "H -1.801 -3.339 2.053", "H 0.005 -2.125 2.856", "H 1.612 -1.250 1.714", "H 1.887 -0.371 0.471"]}, "run_times": ["search by a learned potential (OrbMol-v2) plus a model of solvation (31 atoms): 900 s on 32 vCPUs (AMD EPYC).", "convergence of saddles, with the descents to their ends, by B3LYP-D4 in C-PCM water, in PySCF, 3 runs (31 atoms): 1,104 to 2,256 s each on 16 vCPUs (AMD EPYC).", "relaxation of the lowest candidates by B3LYP-D4 in C-PCM water, in PySCF, 3 runs (31 atoms): 566 to 879 s each on 16 vCPUs (AMD EPYC, Intel Xeon).", "vibrations by B3LYP-D4 in C-PCM water, in PySCF, 5 runs (31 atoms): 690 to 890 s each on 32 vCPUs (AMD EPYC, Intel Xeon).", "def2-TZVPD single points in PySCF, in four functionals in SMD water, and in ωB97M-V also in C-PCM and a vacuum, 7 runs (31 atoms): 559 to 881 s each on 8 vCPUs (AMD EPYC, Intel Xeon).", "search by a learned potential (OrbMol-v2) plus a model of solvation, 3 runs (13 to 19 atoms): 121 to 273 s each on 16 vCPUs (AMD EPYC).", "relaxation of the lowest candidates by B3LYP-D4 in C-PCM water, in PySCF, 2 runs (18 to 19 atoms): 213 to 238 s each on 8 vCPUs (AMD EPYC, Intel Xeon).", "vibrations by B3LYP-D4 in C-PCM water, in PySCF, 2 runs (18 to 19 atoms): 272 to 291 s each on 16 vCPUs (AMD EPYC).", "relaxation of the lowest candidates by B3LYP-D4 in C-PCM water, in PySCF, 3 runs (3 to 13 atoms): 17 to 130 s each on 4 vCPUs (AMD EPYC).", "vibrations by B3LYP-D4 in C-PCM water, in PySCF, 3 runs (3 to 13 atoms): 7 to 184 s each on 4 vCPUs (AMD EPYC, Intel Xeon).", "search by a learned potential (OrbMol-v2) plus a model of solvation, 2 runs (3 to 4 atoms): 10 to 60 s each on 4 vCPUs (AMD EPYC).", "def2-TZVPD single points in PySCF, in four functionals in SMD water, and in ωB97M-V also in C-PCM and a vacuum, 5 runs (3 to 19 atoms): 18 to 304 s each on 4 vCPUs (AMD EPYC, Intel Xeon)."]}